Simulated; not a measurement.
{"formula": "MnSbPoO6", "space_group": "Cc", "property": "Mössbauer parameters", "of": {"nucleus": "121Sb"}, "method": {"name": "r²SCAN", "program": "dft", "known_error": "In our tests its isomer shifts missed 16 measured ones by 0.5 mm/s on average, and its quadrupole couplings missed 83 measured ones of various elements, three of them Sb's, by 10% in the median."}, "notes": ["The parameters are for atoms at rest. Velocities are for the γ ray of 37.13 keV. They are calculated without the U, on the structure and in the magnetic order that r²SCAN+U gave. The coupling is eQVzz, for the ground level's tabulated quadrupole moment Q of −543 mb (Stone, IAEA, INDC(NDS)-0833, 2021).", "The hyperfine field rests on the calculated magnetic order, leaves out its orbital and dipolar parts, and isn't given as a value. At Sb in Pd₂MnSb it was 15% too large (Phys. Rev. C 13, OSTI 7362589).", "The isomer shift is against InSb, from the density at the nucleus by a straight line that is fitted to the measured shifts of 16 sites. In our tests that line put InSb itself at +0.47 mm/s, and not at zero. How well it ranks similar crystals hasn't been tested.", "Spin–orbit coupling is left out, which can move the gradients at and beside Sb and Po. In our tests it moved some heavy elements' by next to nothing, and Bi's in Bi₂Se₃ by over half.", "The gradients are those of the magnetic state, whose order, uneven filling of the orbitals or slight distortion can give a site a gradient or an asymmetry that the structure's symmetry forbids.", "The remaining notes are on the crystal's structure and ground state.", "Nearly all the compounds of Po from which the hull is built are copies of like elements' compounds, so a missing competing phase is likelier than usual.", "Without spin–orbit coupling, the gap in r²SCAN+U of a compound of Pb, Bi or Po can be far wider than the real one, as it is in PbTe and Bi₂Te₃.", "With spin–orbit coupling a gap in r²SCAN+U is usually too narrow, so it needn't be nearer the real one than the gap without.", "r²SCAN+U can choose the wrong magnetic order, or give one to a crystal that really has none.", "With a U, an order of the d orbitals can distort a crystal far more than it really does."], "caution": "The crystal's structure or ground state is in some doubt; see the notes after the results.", "structure": {"cell": {"a": 5.169, "b": 9.152, "c": 9.561, "beta": 91.11}, "sites": [["Mn", "4a", 0, 0.1642, 0], ["Sb", "4a", 0.0003, 0.1666, 0.5002], ["Po", "4a", 0.483, 0.0038, 0.2502], ["O", "4a", 0.1479, 0.0134, 0.3757], ["O", "4a", 0.1709, 0.3126, 0.8926], ["O", "4a", 0.1756, 0.321, 0.3927], ["O", "4a", 0.311, 0.1671, 0.6237], ["O", "4a", 0.3209, 0.1785, 0.1143], ["O", "4a", 0.3614, 0.4973, 0.6025]], "relaxed_in": "r²SCAN+U (U = 1.7 eV on Mn)", "starting_structure": "a guess, made by putting other elements into another crystal's structure, with its cell estimated from like compounds, by learned potentials and a fit to DFT's volumes"}, "values": {"sites": {"Sb": {"isomer_shift_mm_per_s": 7.73, "quadrupole_coupling_mm_per_s": -3.41, "Vzz_1e21_V_per_m2": 7.78, "asymmetry": 0.23, "Vzz_axis": "at 73° to its shortest bond (to O)", "contact_hyperfine_field_T": null}}}, "ground_state": {"method": "r²SCAN+U", "program": "dft", "energy_above_hull_meV_per_atom": 25, "magnetic_order": "ferromagnetic"}, "notes_on_the_results": {"notes": ["At Sb the calculation gives a contact hyperfine field of +31.3 T, counted as positive along the crystal's net spin moment.", "By Löwdin's projections, Sb's valence shell holds 1.01 s and 1.79 p electrons, of which the p orbital along the axis of Vzz holds 0.59 electrons, and the two across it 0.60 each on average. These counts move charge from anions to cations, so they compare only between sites with like neighbours, and to about 0.03 electron. In our tests an imbalance of under 0.2 electron followed the gradient poorly. In a few test crystals an s electron was worth about −19 mm/s of shift, and a p electron +1.", "The remaining notes are on the crystal's structure and ground state.", "The crystal's relaxation began in space group P-31c with 18 atoms in the primitive cell, and didn't keep that symmetry.", "The electrons with a U may settle in several states, and this is the lowest that a search found in this cell."]}, "run_times": {"this_property": ["r²SCAN single point (18 atoms, 48 k-points, spin-polarised): 47 s on 4 vCPUs (AMD EPYC).", "r²SCAN single point, 2 runs (18 atoms, 160 k-points, spin-polarised): 37 to 45 s each on 16 vCPUs.", "r²SCAN single point with electric field gradients (18 atoms, 160 k-points, spin-polarised): 53 s on 16 vCPUs (Intel Xeon).", "Together these used 39 vCPU-minutes."]}}